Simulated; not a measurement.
{"formula": "CuNb3O8", "space_group": "P2_1/c", "property": "the gap in a hybrid made for molecules, with unscreened exchange at long range", "method": {"name": "a long-range corrected hybrid, starting from the crystal as relaxed in r²SCAN", "program": "dft", "settings": {"hybrid": "CAM-B3LYP"}, "run_in": "CAM-B3LYP", "as_run": ["The DFT code calculated the crystal as relaxed in r²SCAN, with no atom moved, in CAM-B3LYP, which has 19% exact exchange at short range and 65% at long range, with parameters fitted to molecules."], "in_general": "CAM-B3LYP (Yanai et al., 2004) and LC-ωPBE (Vydrov and Scuseria, 2006) lack a crystal's screening. Spin–orbit coupling and zero-point motion are left out. Allowing for those, in our tests CAM-B3LYP's gaps were 1 to 3 eV too wide in semiconductors and main-group oxides, and LC-ωPBE's 4 to 5, reaching 5 and 7 with partly filled d shells. CAM-B3LYP was within about 1 eV in alkali halides and alkaline-earth fluorides. The DFT code gives the levels and the moments. Our own scripts find the band edges, taking levels between the k-mesh's points from a like hybrid of shorter range."}, "notes": ["The DFT code calculated the crystal as relaxed in r²SCAN, with no atom moved, in CAM-B3LYP, which has 19% exact exchange at short range and 65% at long range, with parameters fitted to molecules."], "values": {"band_gap_by_CAM-B3LYP_in_eV": 4.63}, "structure": {"cell": {"a": 7.523, "b": 5.047, "c": 15.314, "beta": 107.35}, "sites": [["Cu", "4e", 0.2409, 0.244, 0.0801], ["Nb", "4e", 0.0164, 0.7448, 0.1645], ["Nb", "4e", 0.2478, 0.7494, 0.4242], ["Nb", "4e", 0.4911, 0.2378, 0.3324], ["O", "4e", 0.0032, 0.0692, 0.0987], ["O", "4e", 0.0849, 0.581, 0.7844], ["O", "4e", 0.1475, 0.0734, 0.4527], ["O", "4e", 0.2349, 0.6025, 0.1549], ["O", "4e", 0.2782, 0.0781, 0.8452], ["O", "4e", 0.3507, 0.6028, 0.5387], ["O", "4e", 0.416, 0.0724, 0.2182], ["O", "4e", 0.4585, 0.5737, 0.8995]], "relaxed_in": "r²SCAN", "starting_structure": "a calculated one from the Materials Project"}, "notes_on_the_results": {"notes": ["Band gap (CAM-B3LYP): 4.63 eV, indirect, from the zone-boundary point k = (0.5, 0.5, −0.5) to a point near k = (0, 0.25, 0). The least direct gap is 4.72 eV, at a point near k = (0, 0.36, 0). r²SCAN's own gap is 0.85 eV, and its least direct gap is 0.93 eV. Here k is in the reciprocal axes of the conventional cell."]}, "run_times": {"this_calculation": ["CAM-B3LYP single point (48 atoms, 32 k-points): 20 min on 32 vCPUs (AMD EPYC).", "The DFT code, double-range-separated hybrid single point with band energies (48 atoms, 32 k-points, bands at 6 k-points): 6.6 min on 32 vCPUs (AMD EPYC).", "Together these used 14 vCPU-hours."]}}